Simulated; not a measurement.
{"formula": "YTiSi2O7", "space_group": "C2", "property": "magnetic ordering temperature, exchange couplings and magnons", "method": {"name": "r²SCAN+U (U = 1.4 eV on Ti) fit to collinear orders' energies, with a classical Monte Carlo", "program": "The DFT code and UppASD 6.0.2", "known_error": "On oxides and fluorides with a U it was mostly too low, and came within a quarter of the measured ordering temperature for 7 of 9 in our first test but only 1 of 11 in a second, where it gave 0.1 to 2 times the measured one, and it was far too high for a ferromagnetic iodide."}, "notes": ["These values belong to the calculated collinear order, which may well not be the real one, and another order would have others.", "The couplings are from the energies of collinear orders, with the relaxed crystal held. 10 runs were made, in cells of up to 22 atoms. The k-meshes have 36 to 45 points.", "They are fitted to E = −Σ J e·e over pairs of unit vectors, so a positive J favours parallel spins. There are 5 couplings, out to 7.4 Å, which take in those of longer bonds. They have as many terms as there are energies, so nothing tests the fit.", "The Curie–Weiss temperature is much rougher than an ordering temperature, and can have the wrong sign where couplings compete.", "A coupling's neighbours are the number of such pairs that an atom of its first site has, on average.", "With the same couplings, quantum spins S would have mean-field and Curie–Weiss temperatures (S + 1)/S times as large as these classical ones.", "With a U the couplings and magnons may still be too strong. Classical spins order too low, which can hide that in the temperature.", "The remaining notes are on the crystal's structure and ground state.", "r²SCAN+U can choose the wrong magnetic order, or give one to a crystal that really has none.", "A U can give moments to a compound with one d electron that really has none, as it does the metal SrVO₃, and VO₂, whose ions really pair."], "caution": "The crystal's structure or ground state is in some doubt; see the notes after the results.", "structure": {"cell": {"a": 6.653, "b": 8.604, "c": 4.641, "beta": 100.57}, "sites": [["Y", "2a", 0, 0, 0], ["Ti", "2a", 0, 0.614, 0], ["Si", "4c", 0.2206, 0.293, 0.4142], ["O", "2b", 0, 0.2433, 0.5], ["O", "4c", 0.1187, 0.8003, 0.2797], ["O", "4c", 0.2104, 0.453, 0.228], ["O", "4c", 0.2354, 0.6463, 0.791]], "relaxed_in": "r²SCAN+U (U = 1.4 eV on Ti)", "starting_structure": "a calculated one from the Alexandria database"}, "values": {"curie_temperature_K": 0.89, "mean_field_temperature_K": 1.2, "curie_weiss_temperature_K": 1.2, "model_keeps_the_order": true, "magnon_bandwidth_meV": 1.4, "spin_wave_stiffness_meV_Å2": 2.8, "exchange_stiffness_pJ_per_m": 0.01, "mean_spins_with_what_they_induce_μB": {"Ti": 1.0}, "chief_couplings": [{"pair": "Ti–Ti", "distance_Å": 4.64, "neighbours": 2, "J_meV": -0.01}, {"pair": "Ti–Ti", "distance_Å": 5.44, "neighbours": 4, "J_meV": 0.05}, {"pair": "Ti–Ti", "distance_Å": 6.65, "neighbours": 2, "J_meV": -0.01}, {"pair": "Ti–Ti", "distance_Å": 6.74, "neighbours": 4, "J_meV": 0.04}, {"pair": "Ti–Ti", "distance_Å": 7.38, "neighbours": 2, "J_meV": -0.01}]}, "ground_state": {"method": "r²SCAN+U", "program": "dft", "energy_above_hull_meV_per_atom": 0, "magnetic_order": "ferromagnetic", "kind_of_order_is_decided_in_this_method": false}, "notes_on_the_results": {"notes": ["All of one atom's couplings add up to: Ti +0.31 meV.", "In the model this order is stable against every small turn, so no spiral, canting or other order lies lower.", "The magnons are from linear spin-wave theory without anisotropy. Their stiffness is the geometric mean of three principal values that run from 0.81 to 6.6 meV Å².", "The remaining notes are on the crystal's structure and ground state.", "The magnetic order is undecided, since the lowest states are too close to rank with confidence.", "The gap depends on the order: in r²SCAN+U and on the same k-points, another state, with opposed spins and no net moment, has a gap that is 0.08 eV wider."]}, "run_times": {"this_property": ["r²SCAN+U single point, 6 runs (22 atoms, spin-polarised): from 32 s (45 k-points) to 38 s (36 k-points) on 4 vCPUs (AMD EPYC), summing to 3.4 min.", "r²SCAN+U single point, 4 runs (22 atoms, spin-polarised): from 12 s (45 k-points) to 15 s (40 k-points) on 16 vCPUs (AMD EPYC), summing to 56 s.", "UppASD, classical Heisenberg Monte Carlo temperature scan with the model's ground state and spin waves (1 spin and 7 couplings per cell, supercells of some thousands of spins): 28 s on 16 vCPUs (Intel Xeon).", "Together these used 36 vCPU-minutes."]}}